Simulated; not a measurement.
{"formula": "C22H28Cd3N2O14P2", "space_group": "P-1", "property": "band gap under pressure", "method": {"name": "r²SCAN+rVV10, from cells of slightly less and more volume with the shape and atoms relaxed, at 0 K", "program": "dft", "known_error": "In our tests of r²SCAN on nine mostly stiff crystals without moments, the gap's dE/d ln V was on average 1.0 eV from the measured one and its dE/dP 7 meV per GPa, though a soft crystal's error per GPa can be many times that."}, "notes": ["The remaining notes are on the crystal's structure and ground state.", "The gap in r²SCAN+rVV10 is typically 20 to 30% too narrow, by our tests."], "caution": "Some of these results are doubtful; see the notes after them.", "values": {"gap_slope_with_pressure_meV_per_GPa": -27.7, "gap_slope_with_log_volume_eV": 0.72, "least_direct_gap_slope_with_log_volume_eV": 0.31, "hydrostatic_bulk_modulus_GPa": 25.9}, "structure": {"cell": {"a": 7.693, "b": 9.166, "c": 9.537, "alpha": 104.72, "beta": 92.96, "gamma": 102.59}, "sites": [["N", "2i", 0.4189, 0.6051, 0.2276], ["H", "2i", 0.0102, 0.376, 0.8441], ["H", "2i", 0.0368, 0.573, 0.3966], ["H", "2i", 0.0933, 0.4731, 0.0761], ["H", "2i", 0.0621, 0.8839, 0.6985], ["H", "2i", 0.201, 0.3798, 0.4293], ["H", "2i", 0.2945, 0.9385, 0.5367], ["H", "2i", 0.2184, 0.3236, 0.2397], ["H", "2i", 0.2815, 0.7768, 0.3025], ["H", "2i", 0.2957, 0.7308, 0.1122], ["H", "2i", 0.3039, 0.3621, 0.7413], ["H", "2i", 0.3839, 0.1971, 0.6581], ["H", "2i", 0.3987, 0.6405, 0.4519], ["H", "2i", 0.4133, 0.5074, 0.1384], ["H", "2i", 0.5047, 0.4904, 0.3709], ["Cd", "1a", 0, 0, 0], ["Cd", "2i", 0.4463, 0.8332, 0.8379], ["C", "2i", 0.0352, 0.9345, 0.6114], ["C", "2i", 0.0564, 0.4874, 0.299], ["C", "2i", 0.0937, 0.5646, 0.1753], ["C", "2i", 0.1171, 0.6376, 0.7499], ["C", "2i", 0.1303, 0.0306, 0.4082], ["C", "2i", 0.165, 0.9644, 0.5202], ["C", "2i", 0.2152, 0.4216, 0.3319], ["C", "2i", 0.272, 0.682, 0.2042], ["C", "2i", 0.2733, 0.0712, 0.3155], ["C", "2i", 0.392, 0.5418, 0.3574], ["C", "2i", 0.3984, 0.2926, 0.7566], ["P", "2i", 0.3502, 0.2172, 0.9145], ["O", "2i", 0.1253, 0.7565, 0.8557], ["O", "2i", 0.1472, 0.1772, 0.9077], ["O", "2i", 0.233, 0.0656, 0.1827], ["O", "2i", 0.2532, 0.6166, 0.6859], ["O", "2i", 0.4336, 0.1152, 0.3727], ["O", "2i", 0.4336, 0.0785, 0.9039], ["O", "2i", 0.4499, 0.343, 0.0502]], "relaxed_in": "r²SCAN+rVV10", "starting_structure": "a measured one from the Crystallography Open Database"}, "ground_state": {"method": "r²SCAN+rVV10", "program": "dft", "energy_above_hull_meV_per_atom": 142, "band_gap_eV": 3.73, "magnetic_order": "none"}, "notes_on_the_results": {"notes": ["With 2% less and more volume (steps of 0.02 in ln V), and the shape and atoms relaxed, the pressure changes by +0.57 and −0.46 GPa, which is a bulk modulus of 25.9 GPa. Each 1% of volume changes a by 0.20%, b by 0.38% and c by 0.47%, and the angles too.", "The r²SCAN+rVV10 gap changes by −14 meV when squeezed and by +14 meV when stretched, so dE/d ln V is 0.72 eV and dE/dP is −27.7 meV per GPa.", "The least direct gap changes by −6 meV when squeezed and by +6 meV when stretched, so its dE/d ln V is 0.31 eV and its dE/dP is −11.9 meV per GPa.", "A slope of under 1 eV in the volume is within the method's error, so even its sign is unsure."]}, "run_times": {"this_property": ["r²SCAN+rVV10 relaxation in a fixed cell, 11 runs (71 atoms, 72 k-points): from 50 s (5 steps) to 3.9 min (9 steps) on 16 vCPUs, summing to 24 min.", "r²SCAN+rVV10 single point with band energies, 3 runs (71 atoms, 18 k-points, bands at 66 k-points): 31 to 46 s each on 16 vCPUs (Intel Xeon), summing to 1.8 min.", "Together these used 6.9 vCPU-hours."]}}